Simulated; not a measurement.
{"formula": "GdYH2I4", "space_group": "P-6m2", "property": "band gap and magnetic moments under pressure", "method": {"name": "r²SCAN+rVV10, from cells of slightly less and more volume with the shape and atoms relaxed, at 0 K", "program": "dft", "known_error": "In our tests of r²SCAN on nine mostly stiff crystals without moments, the gap's dE/d ln V was on average 1.0 eV from the measured one and its dE/dP 7 meV per GPa, though a soft crystal's error per GPa can be many times that, and those tests say nothing of a magnet's slopes."}, "notes": ["Its molecules, chains or layers are only weakly bound to one another, so the modulus, and any slope per GPa, is rough.", "The slopes leave out spin–orbit coupling, which can change them.", "The remaining notes are on the crystal's structure and ground state.", "The gap of a halide in r²SCAN+rVV10 is typically 25 to 35% too narrow, by our tests.", "With spin–orbit coupling a gap in r²SCAN+rVV10 is usually too narrow, so it needn't be nearer the real one than the gap without.", "r²SCAN+rVV10 can choose the wrong magnetic order, or give one to a crystal that really has none."], "caution": "Some of these results are doubtful; see the notes after them.", "values": {"gap_slope_with_pressure_meV_per_GPa": -25.7, "gap_slope_with_log_volume_eV": 0.6, "least_direct_gap_slope_with_log_volume_eV": 0.53, "log_moment_slope_with_log_volume": 0.0, "hydrostatic_bulk_modulus_GPa": 23.1}, "structure": {"cell": {"a": 4.003, "c": 15.452}, "sites": [["Gd", "1a", 0, 0, 0], ["Y", "1b", 0, 0, 0.5], ["H", "1c", "1/3", "2/3", 0], ["H", "1f", "2/3", "1/3", 0.5], ["I", "2h", "1/3", "2/3", 0.3637], ["I", "2i", "2/3", "1/3", 0.1377]], "relaxed_in": "r²SCAN+rVV10", "starting_structure": "a calculated one from the Open Quantum Materials Database"}, "ground_state": {"method": "r²SCAN+rVV10", "program": "dft", "energy_above_hull_meV_per_atom": 0, "band_gap_eV": 2.7, "band_gap_with_spin_orbit_eV": 2.4, "magnetic_order": "antiferromagnetic"}, "notes_on_the_results": {"notes": ["With 2% less and more volume (steps of 0.02 in ln V), and the shape and atoms relaxed, in the same magnetic order, the pressure changes by +0.51 and −0.41 GPa, which is a bulk modulus of 23.1 GPa. Each 1% of volume changes a by 0.17% and c by 0.67%.", "The r²SCAN+rVV10 gap changes by −13 meV when squeezed and by +10 meV when stretched, so dE/d ln V is 0.60 eV and dE/dP is −25.7 meV per GPa.", "The least direct gap changes by −12 meV when squeezed and by +10 meV when stretched, so its dE/d ln V is 0.53 eV and its dE/dP is −23.0 meV per GPa.", "The integral of the spin density's size, which is 0.90 μB per atom, changes by −0.01% when squeezed and by +0.01% when stretched, so d ln m/d ln V is 0.00.", "A slope of under 1 eV in the volume is within the method's error, so even its sign is unsure.", "The remaining notes are on the crystal's structure and ground state.", "The ground state's band edges weren't searched for again with spin–orbit coupling, so its gap with that may be too wide."]}, "run_times": {"this_property": ["r²SCAN+rVV10 relaxation in a fixed cell, 6 runs (32 atoms, 48 k-points, spin-polarised): from 64 s (1 step) to 3.4 min (4 steps) on 16 vCPUs (Intel Xeon), summing to 15 min.", "r²SCAN+rVV10 single point with band energies, 3 runs (32 atoms, 48 k-points, bands at 20 k-points, spin-polarised): 67 s to 2.4 min each on 16 vCPUs (Intel Xeon), summing to 5.5 min.", "Together these used 5.6 vCPU-hours."]}}